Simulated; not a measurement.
{"formula": "Y4Ag3Au", "space_group": "P4/mmm", "property": "surface energy and work function", "of": {"face": "(1 0 0)", "terminations": ["4 Y, with Ag3Au at 1.81 Å beneath it as cut", "Ag3Au, with 4 Y at 1.81 Å beneath it as cut"]}, "method": {"name": "r²SCAN on a slab", "program": "dft", "known_error": "In our r²SCAN tests, work functions were 0.2 eV too low on average and up to 0.7 (37 faces of 16 crystals), and five elements' mean surface energies within 21% of measurement; compounds' are untested."}, "notes": ["The surface stress is rough: in our test on one face of a metal, it went from 0.8 to 1.9 N/m with the mesh and the thickness.", "The slab's two sides differ, so its energy and stress are their means, and any pair of numbers is in the order of the terminations.", "The slab is bare and stoichiometric. A learned potential (PET-OMat) chose its cut and starting positions, from which r²SCAN relaxed it, with its middle held. A reconstruction may have been missed, and no other thickness was tried.", "The values leave out spin–orbit coupling."], "values": {"mean_surface_energy_J_per_m2": 1.31, "work_function_eV": [3.34, 4.16], "mean_tensile_surface_stress_averaged_over_directions_N_per_m": 0.7, "outer_atoms_move_out_from_slab_middle_A": [{"Y": -0.11}, {"Ag": -0.09, "Au": -0.23}]}, "structure": {"cell": {"a": 3.614, "c": 14.469}, "sites": [["Y", "2g", 0, 0, 0.126], ["Y", "2g", 0, 0, 0.3786], ["Ag", "1c", 0.5, 0.5, 0], ["Ag", "2h", 0.5, 0.5, 0.2504], ["Au", "1d", 0.5, 0.5, 0.5]], "relaxed_in": "r²SCAN", "starting_structure": "a calculated one from the Alexandria database", "slab": {"atoms": 24, "thickness_A": 10.8, "surface_cell": {"a": 3.61, "b": 14.47, "gamma": 90.0}}}, "ground_state": {"method": "r²SCAN", "program": "dft", "energy_above_hull_meV_per_atom": 6, "magnetic_order": "none"}, "notes_on_the_results": {"notes": ["The cut breaks 23.0 Y–Ag (3.13 to 3.16 Å), 7.7 Y–Au (3.10 Å), 7.7 Y–Y (3.61 Å), 5.7 Ag–Ag (3.61 Å) and 1.9 Au–Au (3.61 Å) bonds per nm², for the two new faces together.", "Another cut of this face gives 1.33 J/m², as the mean of its two sides.", "Another cut of this face gives 1.43 J/m²."]}, "run_times": {"this_property": ["The learned potential PET-OMat, first guess at the structure, which DFT may not use (8 atoms): 7 s on 4 vCPUs (Intel Xeon).", "The learned potential PET-OMat, screening and relaxations of candidate slabs, 3 runs (at most 112 atoms): from 17 s (1 face) to 2.5 min (15 faces) on 16 vCPUs (Intel Xeon), summing to 3.3 min.", "r²SCAN relaxation in a fixed cell, 4 runs (cell with vacuum): from 35 s (24 atoms, 30 k-points, 5 steps) to 76 s (40 atoms, 20 k-points, 4 steps) on 16 vCPUs, summing to 3.8 min.", "r²SCAN relaxation in a fixed cell, 2 runs (8 atoms, 100 k-points, cell with vacuum): 30 s (3 steps) and 36 s (4 steps) on 4 vCPUs (AMD EPYC).", "r²SCAN single point, 5 runs: from 29 s to 40 s (both of those: 24 atoms, 60 k-points, cell with vacuum) on 16 vCPUs (AMD EPYC), summing to 3.0 min.", "r²SCAN single point, 4 runs (8 atoms): from 25 s (1,125 k-points) to 48 s (1,080 k-points) on 4 vCPUs (Intel Xeon), summing to 2.2 min.", "Together these used 2.9 vCPU-hours.", "These runs were for 6 cuts of its faces together."]}}